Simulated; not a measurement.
{"material": "R-3m PtCoO₂(01-12) on Fm-3m Co₂MnAl(110)", "family": "joints between two conductors", "design": {"substrate": "Co2MnAl", "film": "PtCoO2", "fit": 1}, "method": "One abrupt interface between two stoichiometric slabs in vacuum, at 0 K, with the film strained to the substrate. Indices are on the axes of each space group's standard setting. Each crystal was relaxed beforehand in r²SCAN+rVV10 in VASP. The learned potential PET-MAD ranked its faces and endings, and with D3 chose the arrangement, and but for magnetic metals and some other magnets set the film's thinning and inner displacements and each slab's far face, which DFT holds as they are. r²SCAN+rVV10 in our DFT code (PAW, 480 eV, dipole correction) relaxed up to 6 Å on each side of the interface, and the same atoms of each slab alone, for up to three pairs of endings. The values are those of the pair with the highest work of separation less the cost of its two cuts, which is the potential's less what the bare slabs gain in DFT.", "check_against_measurements": {"summary": "The works were compared with published values for 30 pairs. The 6 pairs of solid elements, whose values rest on estimated surface energies, were 0.27 J/m² off (root mean square), but the 24 of a metal on a carbide, nitride or boride, mostly measured as liquid drops and then raised by 28% (the median by which the solid metals' calculated surface energies exceed their liquids' measured surface tensions), were 1.3 J/m² too high on average, and their differences hardly beat predicting none (1.15 against 1.26 J/m²). The work functions of 41 faces, nearly all of elements, were 0.31 eV off, and 0.11 eV too low on average. Works between other compounds, and the distance, are unchecked. About a fifth of the library was added after this comparison: most of its magnets, ordered alloys and semimetals, every crystal of over 24 atoms, and those with Pr, Nd or a noble gas.", "properties": {"work of separation": {"bar": "missed, with an error in a change of 1.18 J/m², against a bar of 0.45 and 1.44 for predicting no change", "least_change_taken_as_resolved": "1.45 J/m²"}, "contact potential": {"bar": "missed, with an error in a change of 0.41 eV, against a bar of 0.30 and 0.82 for predicting no change", "least_change_taken_as_resolved": "0.45 eV"}}}, "warnings": ["r²SCAN often makes a magnetic metal's moments too large, as it may Co₂MnAl's.", "Nothing tests how far the two crystals would react in time, or whether this interface could be grown. Other faces, endings or oxygen contents can give very different values."], "substrate": {"formula": "Co2MnAl", "space_group": "Fm-3m", "lattice_lengths_A": [5.646, 5.646, 5.646], "face": "(110)", "cells_in_the_ending": 1, "outer_planes_before_relaxing": "Co₂MnAl, Co₂MnAl at 2.0 Å", "on_the_relaxed_bare_face": "each element's outermost atom lies at a depth of 0.0 Å for Co, 0.1 Å for Mn and 0.1 Å for Al", "bare_work_function_eV": 4.83}, "film": {"formula": "PtCoO2", "space_group": "R-3m", "lattice_lengths_A": [2.815, 2.815, 17.819], "face": "(01-12)", "cells_in_the_ending": 1, "outer_planes_before_relaxing": "O, PtCo at 0.5 Å, O at 1.1 Å, O at 2.4 Å", "on_the_relaxed_bare_face": "each element's outermost atom lies at a depth of 0.0 Å for O, 0.6 Å for Co and 0.6 Å for Pt", "note": "The lattice lengths are the unstrained crystal's, and the bare levels the strained film's.", "bare_work_function_eV": 5.18}, "fit": "4 cells of PtCoO₂(01-12) on 3 of Co₂MnAl(110), with [2-1-10] along [001], in 67.6 Å² and 152 atoms; the film is strained by +0.3% and −2.8% in the plane and +1.4% along its normal", "values": {"work_of_separation_J_per_m2": 3.14, "shortest_distance_across_A": 1.89, "contact_potential_eV": 0.35}, "standard_errors": {}, "definitions": {"work_of_separation_J_per_m2": "The energy to part the interface into two relaxed slabs, with the film still strained.", "shortest_distance_across_A": "The shortest distance between an atom of the substrate and one of the film.", "contact_potential_eV": "The film's work function less the substrate's, on the bare faces that join."}, "search": ["the learned potential PET-MAD, with D3's dispersion, relaxed 32 placings, and has a work of separation of 3.14 J/m² for this one", "Co₂MnAl ends, before relaxing and in one cell of its face, in Co₂MnAl, Co₂MnAl at 2.0 Å", "PtCoO₂ ends, before relaxing and in one cell of its face, in O, PtCo at 0.5 Å, O at 1.1 Å, O at 2.4 Å", "the potential has no spin, and was given Ni in place of Co and Cr in place of Mn", "in the search, magnetic Co₂MnAl kept its bulk's structure throughout"], "other_endings": [], "bonding": "shortest distance across 1.89 Å (O–Al, the film's atom first); contacts within 1.17 times their covalent radii and 0.7 Å of both atoms' shortest: O–Al 3.0 per nm² at 1.89–1.94 Å, O–Mn 3.0 per nm² at 1.95 Å, Co–Co 5.9 per nm² at 2.39–2.72 Å, Pt–Al 3.0 per nm² at 2.59–2.60 Å, Pt–Mn 3.0 per nm² at 2.64–2.69 Å, Pt–Co 11.8 per nm² at 2.71–2.80 Å", "magnetism": ["bulk Co₂MnAl is ferromagnetic, with 0.8 µB on Co and 2.9 µB on Mn and 4.1 µB for each formula unit, which came lowest from 10 collinear starts in VASP's r²SCAN before it was relaxed, by 54 meV for each magnetic atom; longer and non-collinear orders weren't tried, and the real crystal's may differ", "in our DFT code's spheres, which differ from VASP's, its magnetic atoms nearest the interface have 1.1 to 1.7 µB on Co and 2.8 to 3.2 µB on Mn, against 1.5 µB on Co and 3.4 µB on Mn at the bare face; inside the slab they have 0.8 µB on Co and 2.8 to 2.9 µB on Mn", "with spins started as in the bulk, the joined cell has 87.2 µB, and its parts 88.8"], "moments_of_the_structures_atoms_bohr_magnetons": [1.43, 1.43, 3.42, -0.11, 1.02, 1.02, 2.87, -0.11, 0.84, 0.84, 2.85, -0.1, 0.86, 0.86, 2.85, -0.1, 1.12, 1.13, 2.93, -0.1, 1.6, 1.59, 2.81, -0.02, 1.43, 1.43, 3.42, -0.11, 1.03, 1.03, 2.88, -0.11, 0.85, 0.85, 2.8, -0.09, 0.87, 0.87, 2.83, -0.1, 1.02, 1.02, 2.68, -0.1, 1.11, 1.11, 3.24, -0.08, 1.43, 1.43, 3.42, -0.11, 1.02, 1.02, 2.88, -0.11, 0.84, 0.84, 2.86, -0.1, 0.88, 0.88, 2.84, -0.1, 1.01, 1.01, 3.09, -0.1, 1.72, 1.68, 2.81, -0.02, -0.0, -0.02, -0.0, 0.0, -0.01, -0.0, 0.01, -0.0, -0.0, 0.0, 0.0, 0.0, -0.0, -0.01, -0.0, -0.04, 0.01, -0.3, 0.08, 0.04, 0.0, 0.03, -0.0, -0.0, 0.01, 0.0, -0.01, 0.0, 0.0, -0.0, 0.0, -0.0, -0.0, -0.01, -0.0, -0.03, 0.02, -0.3, 0.09, 0.05, 0.0, 0.03, 0.0, 0.0, 0.01, 0.0, -0.01, 0.0, -0.0, -0.0, -0.01, 0.0, -0.0, -0.0, -0.0, -0.04, 0.03, -0.3, 0.07, 0.02, 0.0, -0.03, 0.01, 0.0, -0.01, -0.0, 0.02, -0.0, 0.0, 0.0, 0.0, 0.0, -0.0, -0.0, 0.01, -0.04, 0.02, -0.3, 0.1, -0.02], "structure": {"cell_A": [[0.0, 5.646, 0.0], [-11.976, 0.0, 0.0], [0.0, 0.0, 35.84]], "symbols": "Co Co Mn Al Co Co Mn Al Co Co Mn Al Co Co Mn Al Co Co Mn Al Co Co Mn Al Co Co Mn Al Co Co Mn Al Co Co Mn Al Co Co Mn Al Co Co Mn Al Co Co Mn Al Co Co Mn Al Co Co Mn Al Co Co Mn Al Co Co Mn Al Co Co Mn Al Co Co Mn Al O Co Pt O O Co Pt O O Co Pt O O Co Pt O O Co Pt O O Co Pt O O Co Pt O O Co Pt O O Co Pt O O Co Pt O O Co Pt O O Co Pt O O Co Pt O O Co Pt O O Co Pt O O Co Pt O O Co Pt O O Co Pt O O Co Pt O O Co Pt O", "substrate_atoms": 72, "positions_from_the_learned_potential_A": [[-7.98, 1.41, 6.76], [-7.98, 4.23, 6.76], [-5.99, 2.82, 6.76], [-5.99, 0.0, 6.76], [-5.99, 4.23, 8.76], [-5.99, 1.41, 8.76], [-7.98, 0.0, 8.76], [-7.98, 2.82, 8.76], [-7.98, 1.41, 10.75], [-7.98, 4.23, 10.75], [-5.99, 2.82, 10.75], [-5.99, 0.0, 10.75], [-5.99, 4.23, 12.75], [-5.99, 1.41, 12.75], [-7.98, 0.0, 12.75], [-7.98, 2.82, 12.75], [-7.98, 1.41, 14.74], [-7.98, 4.23, 14.74], [-5.99, 2.82, 14.74], [-5.99, 0.0, 14.74], [-5.99, 4.23, 16.74], [-5.99, 1.41, 16.74], [-7.98, 0.0, 16.74], [-7.98, 2.82, 16.74], [-3.99, 1.41, 6.76], [-3.99, 4.23, 6.76], [-2.0, 2.82, 6.76], [-2.0, 0.0, 6.76], [-2.0, 4.23, 8.76], [-2.0, 1.41, 8.76], [-3.99, 0.0, 8.76], [-3.99, 2.82, 8.76], [-3.99, 1.41, 10.75], [-3.99, 4.23, 10.75], [-2.0, 2.82, 10.75], [-2.0, 0.0, 10.75], [-2.0, 4.23, 12.75], [-2.0, 1.41, 12.75], [-3.99, 0.0, 12.75], [-3.99, 2.82, 12.75], [-3.99, 1.41, 14.74], [-3.99, 4.23, 14.74], [-2.0, 2.82, 14.74], [-2.0, 0.0, 14.74], [-2.0, 4.23, 16.74], [-2.0, 1.41, 16.74], [-3.99, 0.0, 16.74], [-3.99, 2.82, 16.74], [0.0, 1.41, 6.76], [0.0, 4.23, 6.76], [-9.98, 2.82, 6.76], [-9.98, 0.0, 6.76], [-9.98, 4.23, 8.76], [-9.98, 1.41, 8.76], [0.0, 0.0, 8.76], [0.0, 2.82, 8.76], [0.0, 1.41, 10.75], [0.0, 4.23, 10.75], [-9.98, 2.82, 10.75], [-9.98, 0.0, 10.75], [-9.98, 4.23, 12.75], [-9.98, 1.41, 12.75], [0.0, 0.0, 12.75], [0.0, 2.82, 12.75], [0.0, 1.41, 14.74], [0.0, 4.23, 14.74], [-9.98, 2.82, 14.74], [-9.98, 0.0, 14.74], [-9.98, 4.23, 16.74], [-9.98, 1.41, 16.74], [0.0, 0.0, 16.74], [0.0, 2.82, 16.74], [-5.5, 2.82, 29.08], [-4.46, 1.41, 28.52], [-7.34, 2.82, 28.47], [-3.28, 2.82, 28.0], [-4.91, 1.41, 26.72], [-3.81, 2.82, 26.17], [-6.81, 1.41, 26.13], [-2.72, 1.41, 25.6], [-4.36, 2.82, 24.35], [-3.25, 1.41, 23.8], [-6.25, 2.82, 23.79], [-2.15, 2.82, 23.22], [-3.8, 1.41, 21.98], [-2.7, 2.83, 21.41], [-5.69, 1.41, 21.42], [-7.58, 1.41, 20.84], [-3.25, 2.82, 19.57], [-8.22, 1.39, 18.99], [-5.17, 2.82, 19.0], [-7.13, 2.82, 18.42], [-11.49, 2.82, 29.08], [-10.45, 1.41, 28.52], [-1.36, 2.82, 28.47], [-9.27, 2.82, 28.0], [-10.9, 1.41, 26.72], [-9.8, 2.82, 26.17], [-0.82, 1.41, 26.13], [-8.7, 1.41, 25.6], [-10.34, 2.82, 24.35], [-9.24, 1.41, 23.8], [-0.26, 2.82, 23.79], [-8.14, 2.82, 23.24], [-9.78, 1.41, 22.0], [-8.67, 2.82, 21.43], [-11.68, 1.41, 21.46], [-1.6, 1.41, 20.88], [-9.22, 2.82, 19.65], [-2.13, 1.41, 19.01], [-11.08, 2.82, 19.1], [-1.0, 2.82, 18.45], [-5.5, 5.64, 29.08], [-4.46, 4.23, 28.52], [-7.34, 0.0, 28.47], [-3.28, 5.64, 28.0], [-4.91, 4.23, 26.72], [-3.81, 0.0, 26.17], [-6.81, 4.23, 26.13], [-2.72, 4.24, 25.6], [-4.36, 0.0, 24.35], [-3.25, 4.24, 23.8], [-6.25, 0.0, 23.79], [-2.15, 0.0, 23.23], [-3.8, 4.24, 21.98], [-2.7, 0.0, 21.42], [-5.69, 4.24, 21.42], [-7.58, 4.24, 20.84], [-3.25, 0.0, 19.57], [-8.21, 4.25, 18.99], [-5.16, 0.0, 18.97], [-7.13, 5.64, 18.43], [-11.49, 5.64, 29.08], [-10.45, 4.23, 28.52], [-1.36, 0.0, 28.47], [-9.27, 5.64, 28.0], [-10.9, 4.23, 26.72], [-9.8, 0.0, 26.17], [-0.82, 4.23, 26.13], [-8.7, 4.24, 25.6], [-10.34, 0.0, 24.35], [-9.24, 4.24, 23.8], [-0.26, 0.0, 23.79], [-8.14, 0.0, 23.24], [-9.78, 4.24, 22.0], [-8.67, 0.0, 21.44], [-11.68, 4.24, 21.46], [-1.6, 4.24, 20.88], [-9.23, 0.0, 19.66], [-2.13, 4.24, 19.01], [-11.09, 0.0, 19.1], [-0.98, 0.0, 18.46]], "relaxed_positions_A": [[-7.98, 1.41, 6.76], [-7.98, 4.23, 6.76], [-5.99, 2.82, 6.76], [-5.99, 0.0, 6.76], [-5.99, 4.23, 8.76], [-5.99, 1.41, 8.76], [-7.98, 0.0, 8.76], [-7.98, 2.82, 8.76], [-7.98, 1.41, 10.75], [-7.98, 4.23, 10.75], [-5.99, 2.82, 10.75], [-5.99, 0.0, 10.75], [-6.0, 4.23, 12.77], [-6.0, 1.41, 12.77], [-7.99, 0.0, 12.77], [-7.99, 2.82, 12.76], [-7.98, 1.41, 14.79], [-7.98, 4.24, 14.79], [-5.98, 2.82, 14.8], [-5.97, -0.0, 14.75], [-5.9, 4.31, 16.84], [-5.9, 1.33, 16.83], [-8.0, -0.0, 16.73], [-8.01, 2.82, 16.71], [-3.99, 1.41, 6.76], [-3.99, 4.23, 6.76], [-2.0, 2.82, 6.76], [-2.0, 0.0, 6.76], [-2.0, 4.23, 8.76], [-2.0, 1.41, 8.76], [-3.99, 0.0, 8.76], [-3.99, 2.82, 8.76], [-3.99, 1.41, 10.75], [-3.99, 4.23, 10.75], [-2.0, 2.82, 10.75], [-2.0, 0.0, 10.75], [-1.99, 4.24, 12.71], [-1.99, 1.41, 12.71], [-4.0, 0.0, 12.73], [-4.0, 2.82, 12.73], [-3.99, 1.41, 14.72], [-3.99, 4.23, 14.72], [-2.01, 2.82, 14.66], [-2.0, 0.0, 14.66], [-2.04, 4.19, 16.57], [-2.04, 1.46, 16.57], [-3.89, -0.0, 16.72], [-3.98, 2.82, 16.69], [0.0, 1.41, 6.76], [0.0, 4.23, 6.76], [-9.98, 2.82, 6.76], [-9.98, 0.0, 6.76], [-9.98, 4.23, 8.76], [-9.98, 1.41, 8.76], [0.0, 0.0, 8.76], [0.0, 2.82, 8.76], [0.0, 1.41, 10.75], [0.0, 4.23, 10.75], [-9.98, 2.82, 10.75], [-9.98, 0.0, 10.75], [-9.98, 4.24, 12.79], [-9.98, 1.4, 12.79], [0.01, 0.0, 12.74], [0.01, 2.82, 12.74], [-0.01, 1.41, 14.75], [-0.01, 4.23, 14.75], [-9.98, 2.82, 14.82], [-10.0, 0.0, 14.83], [-10.02, 4.24, 17.05], [-10.01, 1.41, 16.99], [-0.11, 0.0, 16.72], [0.0, 2.82, 16.67], [-5.5, 2.82, 29.12], [-4.46, 1.41, 28.56], [-7.35, 2.82, 28.51], [-3.29, 2.82, 28.04], [-4.92, 1.41, 26.76], [-3.81, 2.82, 26.22], [-6.81, 1.41, 26.17], [-2.72, 1.41, 25.64], [-4.36, 2.82, 24.4], [-3.25, 1.41, 23.84], [-6.25, 2.82, 23.84], [-2.15, 2.82, 23.26], [-3.78, 1.41, 22.02], [-2.68, 2.82, 21.43], [-5.68, 1.42, 21.48], [-7.56, 1.42, 20.91], [-3.23, 2.82, 19.58], [-8.19, 1.4, 19.02], [-5.15, 2.82, 19.01], [-7.1, 2.82, 18.37], [-11.49, 2.82, 29.12], [-10.45, 1.41, 28.56], [-1.36, 2.82, 28.51], [-9.27, 2.82, 28.04], [-10.9, 1.41, 26.76], [-9.8, 2.82, 26.22], [-0.82, 1.41, 26.17], [-8.71, 1.41, 25.64], [-10.35, 2.82, 24.4], [-9.24, 1.41, 23.84], [-0.26, 2.82, 23.84], [-8.14, 2.82, 23.28], [-9.77, 1.41, 22.04], [-8.66, 2.82, 21.47], [-11.68, 1.42, 21.49], [-1.57, 1.42, 20.88], [-9.21, 2.82, 19.69], [-2.14, 1.4, 18.96], [-11.08, 2.83, 19.1], [-1.0, 2.82, 18.33], [-5.5, 5.64, 29.12], [-4.46, 4.23, 28.56], [-7.35, 0.0, 28.51], [-3.29, 5.64, 28.04], [-4.92, 4.23, 26.76], [-3.81, -0.0, 26.22], [-6.81, 4.23, 26.17], [-2.72, 4.23, 25.64], [-4.36, 0.0, 24.4], [-3.25, 4.24, 23.84], [-6.25, 0.0, 23.84], [-2.15, 0.0, 23.27], [-3.78, 4.24, 22.02], [-2.68, 0.0, 21.43], [-5.68, 4.23, 21.48], [-7.56, 4.23, 20.92], [-3.23, -0.0, 19.61], [-8.19, 4.25, 19.02], [-5.15, 0.0, 19.09], [-7.08, 5.65, 18.46], [-11.49, 5.64, 29.12], [-10.45, 4.23, 28.56], [-1.36, 0.0, 28.51], [-9.27, 5.64, 28.04], [-10.9, 4.23, 26.76], [-9.8, -0.0, 26.22], [-0.82, 4.23, 26.17], [-8.71, 4.23, 25.64], [-10.35, 0.0, 24.4], [-9.24, 4.24, 23.84], [-0.26, 0.0, 23.84], [-8.14, 0.0, 23.29], [-9.77, 4.24, 22.04], [-8.65, 0.0, 21.48], [-11.68, 4.23, 21.49], [-1.58, 4.23, 20.88], [-9.2, 0.0, 19.7], [-2.14, 4.25, 18.96], [-11.08, -0.0, 19.16], [-0.97, -0.0, 18.46]], "largest_force_eV_per_A": 0.064}, "run_times": ["structure search with the learned potential PET-MAD and D3 (152 atoms): 412 s on 16 vCPUs (AMD EPYC).", "r²SCAN+rVV10 relaxation of a slab in our DFT code, 5 runs (72 to 152 atoms): 97 to 4,508 s each on 16 vCPUs (AMD EPYC, Intel Xeon).", "r²SCAN+rVV10 single point of a slab in our DFT code (152 atoms): 1,056 s on 60 vCPUs (Intel Xeon).", "r²SCAN+rVV10 single point of a slab in our DFT code, 2 runs (72 to 80 atoms): 65 to 124 s each on 16 vCPUs (AMD EPYC)."]}